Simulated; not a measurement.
{"formula": "C14H16N4S2Si", "space_group": "P-1", "property": "relaxed structure and formation energy", "method": {"name": "r²SCAN+rVV10", "program": "dft", "known_error": "On molecular and organic crystals with hydrogen in our tests, none with a Hubbard U, it put 14 formation energies 0.1 eV per atom below their measured enthalpies, and made volumes 5% too small, on average. Its competing phases and elements may have used any of our builds. Put on one zero, their energies agreed within 0.13 meV per atom in nine of ten, but about one magnetic run in fifty ended in another state."}, "notes": ["The hull is built from a list of measured and predicted phases of these elements, in the same method. Most of those were relaxed by a learned potential and then loosely by DFT, which in a few left the potential's cell as it was.", "The formation energy leaves out zero-point energy, which matters with so much hydrogen.", "The cohesive energy is relative to free atoms, and not to free molecules.", "An organic compound can lie far above the hull and still keep, since its bonds change only over high barriers.", "The groups are judged by their atoms' distances, and leave out bonds to metals.", "A label such as N1 counts that element's sites, in the structure's order.", "Our list of phases has no other structure of this formula, so none was compared.", "In a crystal of molecules, the gap in r²SCAN+rVV10 was typically 35 to 45% narrower than by G₀W₀ in our tests."], "values": {"formation_energy_eV_per_atom": -0.056, "energy_above_hull_meV_per_atom": 235, "cohesive_energy_eV_per_atom": 4.8, "band_gap_eV": 2.64, "gap_is_direct": false, "least_direct_gap_eV": 2.74, "density_g_per_cm3": 1.45, "volume_Å3_per_atom": 10.31, "magnetic_order": "none", "covalent_groups_of_non_metals_per_formula_unit": {"C14H16N4S2Si": 1}, "dimensions_of_bonding": 0, "is_polar": false, "nearest_neighbours_Å": {"H–C": 1.08, "C–C": 1.35, "N–C": 1.36, "H–Si": 1.46, "C–S": 1.68}, "neighbours": {"N1 and N4": "3 C at 1.36 to 1.45 Å", "N2 and N3": "2 C at 1.37 to 1.39 Å (109° apart) and 1 Si at 1.76 to 1.78 Å", "H1, H2, H3, H4, H5, H6, H7, H8, H9, H10, H11, H12, H13, H14 and H15": "1 C at 1.08 to 1.09 Å", "H16": "1 Si at 1.46 Å", "Si": "1 H at 1.46 Å, 2 N at 1.76 and 1.78 Å and 1 C at 1.85 Å [SiHN₂C tetrahedron, angles 105 to 115°]", "C1, C2, C4 and C6": "1 H at 1.08 Å, 1 C at 1.35 Å and 1 N at 1.38 to 1.39 Å (C–C–N 107 to 108°)", "C3 and C12": "2 N at 1.36 to 1.38 Å (106° apart) and 1 S at 1.68 to 1.69 Å", "C5 and C14": "3 H at 1.09 Å and 1 N at 1.45 Å", "C7, C8, C10, C11 and C13": "1 H at 1.08 to 1.09 Å and 2 C at 1.39 to 1.40 Å (C–C–C 120 to 121°)", "C9": "2 C at 1.40 Å (118° apart) and 1 Si at 1.85 Å", "S1 and S2": "1 C at 1.68 to 1.69 Å"}, "lowest_mixture_of_other_formulas": [{"formula": "(NH4)2Si(NH3)S3·2NH3", "space_group": "P-1", "share_of_atoms": 0.422, "formation_energy_eV_per_atom": -0.467, "structure_is_from": "the Materials Project"}, {"formula": "C", "share_of_atoms": 0.351}, {"formula": "CH4", "space_group": "I-43m", "share_of_atoms": 0.135, "formation_energy_eV_per_atom": -0.258, "structure_is_from": "the Materials Project"}, {"formula": "(NH4)2S", "space_group": "Fm-3m", "share_of_atoms": 0.059, "formation_energy_eV_per_atom": -0.377, "structure_is_from": "OQMD"}, {"formula": "Si2N3H", "space_group": "Cmc2_1", "share_of_atoms": 0.032, "formation_energy_eV_per_atom": -1.14, "structure_is_from": "Alexandria"}], "energy_above_that_mixture_meV_per_atom": 235}, "structure": {"cell": {"a": 7.108, "b": 8.414, "c": 13.455, "alpha": 105.52, "beta": 95.19, "gamma": 97.14}, "sites": [["N", "2i", 0.0543, 0.457, 0.2491], ["N", "2i", 0.1389, 0.3789, 0.7904], ["N", "2i", 0.3082, 0.1065, 0.6857], ["N", "2i", 0.3865, 0.8902, 0.5761], ["H", "2i", 0.0037, 0.0562, 0.6323], ["H", "2i", 0.0349, 0.3672, 0.9349], ["H", "2i", 0.1121, 0.2261, 0.2674], ["H", "2i", 0.1038, 0.7817, 0.4962], ["H", "2i", 0.1172, 0.3891, 0.3836], ["H", "2i", 0.117, 0.0573, 0.8768], ["H", "2i", 0.1512, -0.0186, 0.0423], ["H", "2i", 0.205, 0.4246, 0.1157], ["H", "2i", 0.3078, 0.3926, 0.3053], ["H", "2i", 0.3165, 0.6892, 0.8608], ["H", "2i", 0.3476, 0.6118, 0.0256], ["H", "2i", 0.3568, 0.1677, 0.4749], ["H", "2i", 0.4336, 0.7245, 0.4394], ["H", "2i", 0.4296, 0.1098, 0.1737], ["H", "2i", 0.4983, 0.6663, 0.5543], ["H", "2i", 0.5072, 0.4128, 0.7793], ["Si", "2i", 0.3531, 0.2892, 0.7912], ["C", "2i", 0.0252, 0.4187, 0.8699], ["C", "2i", 0.0932, 0.48, 0.1547], ["C", "2i", 0.0907, 0.4596, 0.7172], ["C", "2i", 0.1417, 0.0175, 0.623], ["C", "2i", 0.1541, 0.3598, 0.3045], ["C", "2i", 0.1907, 0.8831, 0.5557], ["C", "2i", 0.2399, 0.1165, 0.935], ["C", "2i", 0.2578, 0.0739, 0.028], ["C", "2i", 0.3799, 0.2324, 0.9148], ["C", "2i", 0.4162, 0.1459, 0.1021], ["C", "2i", 0.4422, 0.7412, 0.9176], ["C", "2i", 0.4592, 0.0263, 0.6564], ["C", "2i", 0.4602, 0.6983, 0.0104], ["C", "2i", 0.4973, 0.7706, 0.5204], ["S", "2i", 0.2014, 0.4609, 0.6126], ["S", "2i", 0.3135, 0.9045, 0.2864]], "relaxed_in": "r²SCAN+rVV10", "before_relaxation": {"source": "a measured one from the Crystallography Open Database", "space_group": "P-1", "cell": {"a": 7.193, "b": 8.735, "c": 13.617, "alpha": 105.74, "beta": 95.84, "gamma": 96.11}, "sites": [["N", "2i", 0.0468, 0.4687, 0.2526], ["N", "2i", 0.1435, 0.3727, 0.7896], ["N", "2i", 0.3074, 0.1049, 0.6898], ["N", "2i", 0.3793, 0.8922, 0.5819], ["H", "2i", 0.018, 0.0502, 0.6325], ["H", "2i", 0.0298, 0.3784, 0.9271], ["H", "2i", 0.0907, 0.2599, 0.2799], ["H", "2i", 0.1003, 0.8094, 0.5123], ["H", "2i", 0.1229, 0.4087, 0.3818], ["H", "2i", 0.1376, 0.0724, 0.8893], ["H", "2i", 0.1761, 0.01, 0.0457], ["H", "2i", 0.1827, 0.4433, 0.1215], ["H", "2i", 0.2777, 0.3881, 0.3044], ["H", "2i", 0.3338, 0.6892, 0.8674], ["H", "2i", 0.3699, 0.6258, 0.0232], ["H", "2i", 0.3813, 0.1789, 0.4676], ["H", "2i", 0.4333, 0.7369, 0.4527], ["H", "2i", 0.4364, 0.129, 0.1669], ["H", "2i", 0.4809, 0.6811, 0.554], ["H", "2i", 0.494, 0.3933, 0.7823], ["Si", "2i", 0.3529, 0.2823, 0.7928], ["C", "2i", 0.027, 0.4134, 0.8668], ["C", "2i", 0.0889, 0.4895, 0.1596], ["C", "2i", 0.0968, 0.4493, 0.7165], ["C", "2i", 0.1408, 0.0203, 0.6284], ["C", "2i", 0.1424, 0.3736, 0.3093], ["C", "2i", 0.1857, 0.8896, 0.5628], ["C", "2i", 0.2454, 0.1219, 0.9384], ["C", "2i", 0.2684, 0.0846, 0.0317], ["C", "2i", 0.3794, 0.2314, 0.9164], ["C", "2i", 0.4223, 0.1545, 0.1032], ["C", "2i", 0.4416, 0.7373, 0.917], ["C", "2i", 0.4543, 0.0233, 0.6596], ["C", "2i", 0.4635, 0.6998, 0.0097], ["C", "2i", 0.4869, 0.773, 0.5256], ["S", "2i", 0.2049, 0.4448, 0.6127], ["S", "2i", 0.3196, 0.915, 0.2853]]}}, "measured": ["Measured at 200 K: a = 7.193 Å, b = 8.735 Å, c = 13.617 Å, α = 105.74°, β = 95.84° and γ = 96.11° (Hill et al., Organometallics, 2010; COD 4067670). The relaxed volume is 6.0% smaller. In the measured cell, the relaxed fractional coordinates put every atom but H within 0.16 Å of its measured place, and every H within 0.36 Å. A measured place of H is often rough, above all where it was found with X-rays, which hardly see H and put it too near the atom that it is bonded to."], "notes_on_the_results": {"notes": ["DFT reaches this structure both by itself and after a learned potential has taken the relaxation's first steps. No distortion of lower symmetry was looked for, except any that an order of spins or orbitals brings, so the crystal may be unstable against one.", "Its volume ends 6% smaller than in the measured structure from which it began. The calculation leaves out thermal and zero-point expansion.", "The strongest bonds, judged by their lengths, form separate H₁₆SiC₁₄N₄S₂ groups, and the shortest contact between those is H–H at 2.31 Å. Between atoms other than H it is C–C at 3.29 Å.", "The formation energy is relative to N₂ molecules, H₂ molecules, diamond Si, graphite and orthorhombic S₈.", "No moments survive from a start with parallel spins.", "The band gap is indirect, from Γ to the zone-boundary point k = (0.5, −0.5, 0.5). The least direct gap lies at a point near k = (0.33, −0.5, 0.56). Here k is in the reciprocal axes of the conventional cell."]}, "run_times": {"relaxation_and_ground_state": ["The learned potential PET-MAD, first guess at the structure, which DFT may not use (74 atoms): 71 s on 4 vCPUs (AMD EPYC).", "r²SCAN+rVV10 single point, 2 runs (74 atoms, 18 k-points, spin-polarised): 29 to 32 s each on 16 vCPUs (Intel Xeon).", "r²SCAN+rVV10 relaxation, 3 runs (74 atoms): from 43 s (12 k-points, 11 steps) to 1.9 min (64 k-points, 2 steps) on 16 vCPUs (Intel Xeon), summing to 4.2 min.", "r²SCAN+rVV10 single point with band energies, 3 runs (74 atoms, 18 k-points): from 19 s (bands at 15 k-points) to 25 s (bands at 88 k-points) on 16 vCPUs (AMD EPYC), summing to 65 s.", "Together these used 1.7 vCPU-hours."]}}